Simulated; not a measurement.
{"formula": "C6H8N2O3S", "space_group": "P2_1/c", "property": "electric field gradients and quadrupole couplings", "method": {"name": "r²SCAN+rVV10", "program": "dft", "known_error": "In our tests on 74 crystals, 83 quadrupole couplings of various elements lay typically 10% from the measured ones, and within 25% four times in five, though small ones can be far off."}, "notes": ["The gradients are for atoms at rest. Vzz is the tensor's principal value of largest size. A coupling is the size of eQVzz/h, for the isotope's tabulated quadrupole moment Q (Stone, IAEA, INDC(NDS)-0833, 2021). A site's number counts its element's sites in the structure's order.", "Our tests had no ²H, and no ¹⁴N in a molecule. Where water or a CH₃, NH₃ or NH₄ group turns, a measured coupling is an average, and can be far smaller.", "The remaining notes are on the crystal's structure and ground state.", "In a crystal of molecules, the gap in r²SCAN+rVV10 was typically 35 to 45% narrower than by G₀W₀ in our tests."], "caution": "Some of these results are doubtful; see the notes after them.", "structure": {"cell": {"a": 5.355, "b": 8.466, "c": 16.184, "beta": 93.95}, "sites": [["C", "4e", 0.0477, 0.1824, 0.401], ["C", "4e", 0.0991, 0.675, 0.4564], ["C", "4e", 0.1199, 0.2354, 0.5459], ["C", "4e", 0.1732, 0.7278, 0.6036], ["C", "4e", 0.1928, 0.1636, 0.4743], ["C", "4e", 0.2423, 0.6575, 0.5298], ["H", "4e", 0.0101, 0.0112, 0.3088], ["H", "4e", 0.1604, 0.6209, 0.4005], ["H", "4e", 0.1336, 0.1865, 0.2776], ["H", "4e", 0.2624, 0.7474, 0.7291], ["H", "4e", 0.3021, 0.0572, 0.3373], ["H", "4e", 0.3614, 0.0929, 0.4753], ["H", "4e", 0.4135, 0.5891, 0.5323], ["H", "4e", 0.4223, 0.6096, 0.6793], ["O", "4e", 0.1304, 0.1724, 0.703], ["O", "4e", 0.4231, 0.1323, 0.1598], ["O", "4e", 0.4825, 0.0893, 0.6259], ["N", "4e", 0.1263, 0.1062, 0.3263], ["N", "4e", 0.3258, 0.7125, 0.6747], ["S", "4e", 0.306, 0.216, 0.6391]], "relaxed_in": "r²SCAN+rVV10", "starting_structure": "a measured one from the Crystallography Open Database"}, "values": {"sites": {"C1": {"Vzz_1e21_V_per_m2": 2.84, "asymmetry": 0.61}, "C2": {"Vzz_1e21_V_per_m2": 3.15, "asymmetry": 0.15}, "C3": {"Vzz_1e21_V_per_m2": -1.58, "asymmetry": 0.44}, "C4": {"Vzz_1e21_V_per_m2": -2.64, "asymmetry": 0.94}, "C5": {"Vzz_1e21_V_per_m2": 2.92, "asymmetry": 0.18}, "C6": {"Vzz_1e21_V_per_m2": 1.84, "asymmetry": 0.43}, "H1": {"Vzz_1e21_V_per_m2": 2.38, "asymmetry": 0.06, "isotope": "2H", "quadrupole_coupling_size_MHz": 0.164, "highest_NQR_line_MHz": 0.126}, "H2": {"Vzz_1e21_V_per_m2": 2.85, "asymmetry": 0.07, "isotope": "2H", "quadrupole_coupling_size_MHz": 0.197, "highest_NQR_line_MHz": 0.151}, "H3": {"Vzz_1e21_V_per_m2": 2.34, "asymmetry": 0.05, "isotope": "2H", "quadrupole_coupling_size_MHz": 0.162, "highest_NQR_line_MHz": 0.123}, "H4": {"Vzz_1e21_V_per_m2": 3.7, "asymmetry": 0.19, "isotope": "2H", "quadrupole_coupling_size_MHz": 0.256, "highest_NQR_line_MHz": 0.204}, "H5": {"Vzz_1e21_V_per_m2": 2.69, "asymmetry": 0.08, "isotope": "2H", "quadrupole_coupling_size_MHz": 0.186, "highest_NQR_line_MHz": 0.143}, "H6": {"Vzz_1e21_V_per_m2": 2.83, "asymmetry": 0.07, "isotope": "2H", "quadrupole_coupling_size_MHz": 0.196, "highest_NQR_line_MHz": 0.15}, "H7": {"Vzz_1e21_V_per_m2": 2.91, "asymmetry": 0.09, "isotope": "2H", "quadrupole_coupling_size_MHz": 0.201, "highest_NQR_line_MHz": 0.156}, "H8": {"Vzz_1e21_V_per_m2": 3.5, "asymmetry": 0.18, "isotope": "2H", "quadrupole_coupling_size_MHz": 0.242, "highest_NQR_line_MHz": 0.193}, "O1": {"Vzz_1e21_V_per_m2": 12.6, "asymmetry": 0.1, "isotope": "17O", "quadrupole_coupling_size_MHz": 7.78, "highest_NQR_line_MHz": 2.33}, "O2": {"Vzz_1e21_V_per_m2": 12.4, "asymmetry": 0.09, "isotope": "17O", "quadrupole_coupling_size_MHz": 7.68, "highest_NQR_line_MHz": 2.3}, "O3": {"Vzz_1e21_V_per_m2": 12.4, "asymmetry": 0.12, "isotope": "17O", "quadrupole_coupling_size_MHz": 7.65, "highest_NQR_line_MHz": 2.29}, "N1": {"Vzz_1e21_V_per_m2": 2.89, "asymmetry": 0.13, "Vzz_axis": "towards a neighbouring C", "isotope": "14N", "quadrupole_coupling_size_MHz": 1.43, "highest_NQR_line_MHz": 1.12}, "N2": {"Vzz_1e21_V_per_m2": -8.71, "asymmetry": 0.26, "Vzz_axis": "at 76° to the line to its nearest atom, an H", "isotope": "14N", "quadrupole_coupling_size_MHz": 4.31, "highest_NQR_line_MHz": 3.51}, "S": {"Vzz_1e21_V_per_m2": 2.25, "asymmetry": 0.77, "isotope": "33S", "quadrupole_coupling_size_MHz": 3.78, "highest_NQR_line_MHz": 2.07}}}, "ground_state": {"method": "r²SCAN+rVV10", "program": "dft", "energy_above_hull_meV_per_atom": 170, "magnetic_order": "none"}, "notes_on_the_results": {"notes": ["By Löwdin's projections, N1's p orbital along the axis of Vzz holds 1.26 electrons, and the two across it 1.42 each on average; N2's p orbital along the axis of Vzz holds 1.71 electrons, and the two across it 1.27 each on average. These counts move charge from anions to cations, so they compare only between sites with like neighbours, and to about 0.03 electron. In our tests such counts followed large changes of a gradient, but not always those of about 10%.", "Where the asymmetry is near 1, Vzz's sign and axis say little."]}, "run_times": {"this_property": ["r²SCAN+rVV10 single point with electric field gradients (80 atoms, 60 k-points): 52 s on 16 vCPUs (Intel Xeon).", "r²SCAN+rVV10 single point (80 atoms, 60 k-points): 66 s on 16 vCPUs (Intel Xeon).", "Together these used 31 vCPU-minutes."]}}